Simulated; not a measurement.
{"material": "amorphous W₅₆N₃₉Pd₅", "nominal_atomic_percent": {"N": 39.0, "Pd": 5.0, "W": 56.0}, "how_its_cells_were_made": "The learned potential PET-MAD-S 1.6 cooled 6 melts of about 100 atoms (starting temperature 3900 to 4200 K) at 85 to 92 K/ps, with its pressure corrected to DFT's, to 45% of their starting temperature, and then to 300 K in a few ps. VASP, in r²SCAN at one k-point, without spin, then relaxed each glass's atoms and volume at 0 K. Springs keep nitrogen atoms from pairing while a cell is hot, so a real melt might lose that nitrogen as gas. So fast a quench leaves more disorder than a real glass has, and the composition may really crystallise or unmix.", "cell": "Number 1 of 5. One cell's values scatter about the glass's.", "atoms_in_the_cell": {"N": 40, "Pd": 5, "W": 57}, "structure": {"method": "A learned potential's quench, relaxed in r²SCAN by VASP.", "cubic_cell_side_angstrom": 10.997, "positions_angstrom": {"N": [[9.99, 0.78, 10.37], [0.65, 0.38, 5.8], [7.3, 0.48, 8.81], [1.01, 1.38, 1.04], [1.62, 4.11, 1.4], [6.16, 1.0, 3.43], [10.97, 6.39, 7.88], [4.08, 1.55, 5.1], [1.59, 4.33, 7.73], [10.15, 0.32, 3.04], [8.9, 8.07, 6.33], [8.21, 9.91, 4.18], [8.58, 8.83, 8.85], [9.07, 5.61, 1.53], [2.17, 8.11, 2.56], [2.29, 10.69, 4.02], [2.63, 7.06, 8.51], [0.85, 7.45, 5.4], [7.93, 9.57, 0.45], [7.57, 4.02, 3.4], [7.01, 3.62, 6.95], [5.74, 10.38, 6.28], [9.89, 3.02, 2.49], [2.64, 4.62, 10.12], [10.22, 2.35, 7.72], [8.6, 4.98, 8.79], [9.51, 4.44, 5.61], [10.45, 8.66, 1.37], [3.04, 10.22, 6.66], [1.98, 1.56, 9.21], [4.56, 5.06, 7.94], [0.94, 9.3, 7.54], [9.25, 0.01, 6.57], [0.62, 3.02, 4.69], [4.67, 8.97, 1.79], [2.75, 10.41, 0.36], [0.22, 3.3, 10.2], [10.01, 6.57, 3.79], [4.38, 2.27, 8.33], [7.83, 1.43, 1.15]], "Pd": [[4.79, 4.77, 3.54], [6.87, 3.17, 10.75], [4.62, 2.05, 0.64], [2.28, 4.42, 4.56], [5.51, 2.99, 5.68]], "W": [[0.75, 7.91, 9.18], [6.5, 2.19, 8.18], [1.6, 0.39, 7.63], [9.04, 9.76, 2.25], [0.65, 5.09, 9.33], [4.52, 3.97, 9.61], [8.45, 7.84, 4.26], [4.23, 2.2, 3.31], [2.76, 6.64, 10.54], [3.65, 4.53, 1.12], [10.57, 6.82, 0.42], [1.57, 8.74, 0.7], [2.72, 7.04, 4.44], [0.97, 2.83, 2.77], [1.43, 9.44, 5.5], [4.43, 8.66, 6.19], [0.14, 3.51, 6.56], [3.66, 9.33, 3.6], [3.75, 0.53, 9.73], [4.43, 9.06, 10.76], [4.33, 0.83, 6.94], [3.14, 3.46, 7.05], [4.16, 7.03, 2.07], [8.18, 5.54, 10.8], [9.23, 0.77, 8.41], [9.26, 6.9, 8.89], [2.01, 2.7, 10.81], [6.97, 5.82, 2.46], [4.74, 7.15, 8.53], [2.01, 1.71, 5.21], [7.06, 7.27, 6.68], [9.81, 1.34, 1.38], [5.83, 10.05, 8.37], [9.96, 9.4, 7.53], [5.2, 10.89, 2.1], [1.81, 6.22, 6.78], [0.13, 8.11, 3.32], [5.76, 7.3, 4.28], [6.73, 2.6, 2.38], [10.06, 6.34, 5.9], [6.61, 0.01, 10.87], [0.97, 0.04, 10.29], [6.69, 5.26, 8.34], [7.42, 5.02, 5.45], [9.44, 4.73, 3.52], [10.55, 4.26, 0.88], [6.32, 10.02, 4.47], [9.44, 3.37, 9.44], [7.03, 8.19, 9.96], [1.6, 5.99, 2.19], [2.51, 0.58, 2.28], [4.43, 5.63, 6.06], [10.03, 10.49, 4.82], [2.95, 9.19, 8.45], [5.65, 6.18, 10.99], [6.64, 8.45, 1.65], [9.85, 9.54, 10.42]]}}, "density": {"method": "The volume that VASP's r²SCAN gave after the learned potential's quench.", "known_error": "Against 31 measured amorphous metals it was 3% high on average, and its root-mean-square error in a change was 9%.", "g_per_cm3": 14.4}, "resistivity": {"method": "Calculated by the Kubo–Greenwood formula, in r²SCAN without spin, by our plane-wave PAW DFT code, at 500 eV on a shifted 3×3×3 mesh. The formula's delta function is broadened to a half-width of 0.1 eV at 1/e of its height. The conductivity is averaged over the axes. The structure is VASP's relaxed one, with no thermal motion, so the temperature enters only by the Fermi function. Spin–orbit coupling, localisation beyond the cell, and a real sample's impurities, voids and surfaces are left out.", "known_error": "It narrowly missed our bar on 93 measured amorphous metals with under 40% of Mn, Fe and Co. It was about 10% low on average, and the root-mean-square error of the logarithm was 26% (32% among films), against 53% for one constant. By a split made afterwards, the 71 that are based on transition metals give 21% against 28%, with 83% of clearly different pairs in the right order, where our bar is 85%. All ten that measure over 300 µΩ cm came out at 0.4 to 0.7 of that. Only one of the 93 held nitrogen, and none was a boride or phosphide of an early transition metal.", "at_300_k_microohm_cm": 236.0, "at_other_broadenings_microohm_cm": {"0.05 eV": 254.0, "0.2 eV": 239.0, "0.4 eV": 221.0}, "notes_on_the_results": {"cautions": ["The ten checked alloys that were calculated at over 200 µΩ cm came out at 0.5 to 1.4 of their measured values, and mostly too low."]}}, "density_of_states": {"method": "Our sums over the same levels, in r²SCAN without spin, by our plane-wave PAW DFT code, each broadened by exp(−x²/s²) with s = 0.15 eV, and counting both spins.", "known_error": "It wasn't checked against measurements. A measured Sommerfeld coefficient is larger than the bare one, by the electrons' coupling to vibrations and spins.", "at_the_fermi_level_per_ev_and_atom": 0.4}, "run_times": ["r²SCAN ground state and Kubo–Greenwood sums in our DFT code (102 atoms): 203 s on 16 vCPUs (AMD EPYC)."]}